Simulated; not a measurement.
{"material": "amorphous SiO₂/largely crystalline HfO₂ with an oxide layer of Ca", "family": "dipole layers between amorphous silica and largely crystalline hafnia", "design": {"dopant": "Ca", "codopant": null, "share": 50}, "added_cations_1e14_per_cm2": {"Ca": 7.26}, "method": "Learned potentials made this structure. NEP89 quenched the two films, and PET-MAD relaxed them, and then, with every mass set to 25 u, melted the middle of the stack at 5000 K, held it at 3200 K for 4.5 ps, cooled it to 1400 K in 9 ps and then to 100 K, and relaxed it. r²SCAN at 500 eV (PAW, Γ point, dipole correction) then relaxed it for up to 12 steps, towards 0.12 eV/Å. Atoms tagged 0 stayed where the potentials put them, and those tagged 2 moved as one body. The undoped stacks' and crystalline oxides' values were calculated beforehand in the DFT code, with the same PAW files. A threshold shift is the vacuum step of a blank, which is the same stack with a layer of HfO₂, less this stack's.", "check_against_measurements": "This method missed its check: for six elements, differences between mean shifts were 0.32 V off, where 0.25 was allowed and predicting no change gives 0.44. That supports a large change's direction, and not its size. The other quantities are unchecked. No measured shift was compared for Ca.", "limits": "There is no silicon channel, gate metal or fixed charge, and the layer was put at the interface by hand. The potentials have no explicit long-range electrostatics. PET-MAD's energies favour large dipoles more than r²SCAN's do, so it probably exaggerates differences between layers. The slab's free faces can set its gap. The melt's height is fixed by an assumed volume for each oxide, which the added thickness mostly repeats.", "note": "This is one small glass. Its step scatters from glass to glass by 0.6 to 1.2 V, depending on the layer, so only the mean of many is a prediction. A state's shares are as the DFT code divides it among the atoms, and another division would give other shares.", "zero_of_the_shifts": "The blank only adds HfO₂ to HfO₂, which should shift nothing, yet its vacuum step lies 0.26 ± 0.05 V from that of the stack with no layer, for an unknown cause. So the zero of these shifts is unsure by about that much, and those from the blank were mostly more negative than the measured ones.", "threshold_shift_of_all_cells_V": {"mean": -0.842, "standard_error": 0.079, "cells": 128, "mean_from_the_stack_with_no_layer": -0.578}, "r2SCAN": {"vacuum_step_hafnia_less_silica_eV": -0.875, "slab_gap_eV": 3.804, "highest_filled_state_shares": {"O": 0.94, "Si": 0.04, "Hf": 0.0, "Ca": 0.02}, "lowest_empty_state_shares": {"O": 0.38, "Si": 0.0, "Hf": 0.61, "Ca": 0.0}, "threshold_shift_V": 0.421, "largest_force_left_eV_per_angstrom": 0.11, "dopants": {"Ca": {"effective_coordination_number": 5.5, "oxygen_bond_angstrom": 2.362, "share_of_its_oxygens_on_Si": 0.71, "share_of_its_oxygens_on_Hf": 0.55}}, "Si_O_Si_bridges": 39, "oxygens_on_one_Si": 18, "O_O_bonds": 0}, "structure_from_the_learned_potentials": {"cell_angstrom": [10.5, 10.5, 29.0], "elements": "O O Si Si Si O O O Si O O Si O O Si O Si O Si Si O O O O O Si O Si O O O O Si O Si Si O O Si O O O O Si O O O O O O Si O O Si O O O O O O Si O Si O Si Si O O O Si Si O O O O O O O Hf O O Hf O Hf O Hf Hf O Hf O Hf Hf O O Hf O O O Hf O O O O O O Hf O O Hf O O Hf O O Hf O Hf O Hf O Hf Hf Hf O Hf O Hf O O O Hf O O O O O O O O O Hf O O Hf Ca Ca O Ca Ca Ca O O O O O Ca Ca O O Ca", "tags": "1110001110011001101110100001111000000010001001111010111100111110101110002211112111212211122112112221222112211121111121111221221112121211221111121111111111111111", "positions_angstrom": [[6.712, 8.783, 10.212], [1.086, 0.081, 10.542], [1.232, 6.729, 11.083], [5.177, 0.056, 6.984], [10.236, 8.836, 7.37], [8.065, 0.122, 8.684], [2.95, 3.751, 12.259], [5.031, 8.362, 12.566], [7.921, 0.754, 11.818], [1.141, 4.42, 7.764], [4.697, 5.555, 5.804], [1.381, 3.676, 11.907], [8.488, 2.228, 12.051], [2.021, 5.082, 5.399], [1.091, 3.98, 6.198], [2.715, 7.116, 11.622], [6.77, 7.147, 10.241], [6.965, 6.523, 6.947], [10.393, 9.496, 10.522], [4.828, 5.096, 9.544], [1.194, 6.463, 9.483], [5.476, 10.496, 8.547], [8.045, 6.817, 9.3], [4.266, 1.364, 6.585], [8.49, 2.088, 6.955], [3.159, 6.142, 5.93], [2.283, 10.496, 5.614], [6.72, 10.238, 9.508], [0.814, 5.241, 11.698], [1.265, 2.667, 10.602], [5.294, 6.639, 9.755], [9.384, 10.019, 6.574], [2.674, 8.983, 6.128], [4.204, 9.258, 6.705], [2.622, 1.268, 6.598], [8.585, 3.684, 6.611], [8.774, 4.814, 7.791], [2.877, 6.382, 7.517], [2.051, 1.264, 9.912], [6.706, 0.15, 6.378], [2.934, 7.616, 5.246], [1.292, 8.655, 6.959], [4.806, 8.641, 16.087], [8.154, 0.487, 7.105], [1.854, 2.555, 6.019], [9.056, 10.113, 11.305], [3.233, 4.802, 9.488], [7.752, 3.499, 14.933], [5.287, 4.241, 10.851], [9.471, 7.399, 7.178], [4.488, 4.144, 12.336], [7.084, 4.106, 6.02], [9.618, 8.792, 16.682], [3.523, 8.857, 15.057], [6.655, 0.776, 10.752], [7.194, 6.482, 11.61], [10.009, 3.853, 5.764], [5.543, 4.683, 8.167], [3.176, 7.554, 14.15], [0.261, 8.052, 11.291], [8.315, 5.029, 15.158], [4.568, 5.693, 12.887], [3.939, 7.201, 12.717], [2.164, 1.002, 8.157], [8.834, 9.672, 15.547], [2.068, 5.464, 8.58], [0.741, 3.237, 13.39], [3.477, 1.157, 10.57], [5.389, 3.076, 13.093], [8.352, 6.4, 7.81], [6.032, 5.204, 6.694], [10.206, 9.215, 8.951], [9.49, 3.33, 22.11], [1.984, 10.191, 21.491], [9.978, 2.031, 19.862], [7.029, 1.988, 21.094], [8.263, 0.664, 16.023], [5.04, 4.88, 16.342], [3.427, 8.591, 21.94], [8.365, 0.081, 18.536], [10.424, 3.797, 17.845], [8.965, 8.696, 18.633], [10.069, 8.675, 23.754], [5.969, 3.693, 20.685], [2.015, 1.596, 23.416], [3.196, 1.555, 21.753], [9.351, 1.612, 17.828], [5.12, 5.711, 20.854], [6.355, 3.447, 16.685], [4.244, 3.373, 21.906], [8.801, 1.412, 21.905], [1.533, 10.248, 19.467], [0.268, 8.64, 19.552], [6.925, 4.747, 22.65], [6.092, 10.383, 20.806], [4.867, 6.739, 18.235], [9.881, 7.025, 21.869], [7.327, 7.738, 23.681], [6.052, 6.611, 22.729], [3.133, 10.472, 18.121], [9.995, 10.166, 21.614], [1.62, 3.547, 21.616], [2.096, 8.643, 23.57], [7.705, 4.623, 20.072], [2.213, 5.053, 16.059], [0.741, 6.917, 23.33], [1.838, 6.806, 21.631], [2.272, 1.686, 19.919], [6.189, 7.349, 19.747], [2.514, 5.073, 19.744], [2.007, 5.022, 23.639], [3.997, 1.834, 18.354], [2.596, 3.196, 17.905], [5.392, 9.176, 19.067], [0.851, 3.831, 15.377], [9.946, 5.206, 15.181], [8.834, 5.234, 21.871], [2.338, 6.882, 17.929], [1.031, 3.373, 19.553], [7.499, 8.802, 15.203], [1.132, 6.734, 19.605], [3.138, 5.167, 21.93], [0.627, 3.379, 23.31], [7.876, 3.053, 17.916], [8.497, 8.534, 22.276], [10.011, 1.414, 23.598], [3.762, 8.476, 17.964], [10.324, 5.073, 20.162], [5.16, 3.687, 18.701], [7.494, 10.328, 22.274], [3.518, 5.097, 17.693], [10.031, 5.205, 23.651], [0.525, 0.418, 17.913], [5.511, 8.382, 21.492], [7.535, 6.823, 21.309], [2.851, 8.469, 19.899], [4.057, 6.758, 22.991], [4.422, 0.015, 22.178], [7.678, 8.948, 20.256], [7.646, 7.113, 18.392], [8.879, 5.004, 18.478], [4.835, 1.416, 20.096], [10.16, 6.606, 18.157], [0.803, 10.264, 23.204], [6.041, 0.104, 15.308], [7.323, 8.191, 13.002], [0.096, 2.112, 15.907], [1.262, 0.194, 15.771], [7.309, 4.278, 12.36], [6.368, 6.967, 16.231], [2.332, 8.79, 16.187], [9.972, 10.029, 14.456], [7.586, 6.061, 14.213], [7.807, 5.26, 16.694], [5.251, 1.767, 16.736], [0.79, 7.075, 16.208], [4.676, 0.554, 12.234], [7.194, 0.184, 13.167], [3.688, 10.313, 14.394], [9.181, 1.727, 14.144]]}, "structure_after_r2SCAN": {"cell_angstrom": [10.5, 10.5, 29.0], "elements": "O O Si Si Si O O O Si O O Si O O Si O Si O Si Si O O O O O Si O Si O O O O Si O Si Si O O Si O O O O Si O O O O O O Si O O Si O O O O O O Si O Si O Si Si O O O Si Si O O O O O O O Hf O O Hf O Hf O Hf Hf O Hf O Hf Hf O O Hf O O O Hf O O O O O O Hf O O Hf O O Hf O O Hf O Hf O Hf O Hf Hf Hf O Hf O Hf O O O Hf O O O O O O O O O Hf O O Hf Ca Ca O Ca Ca Ca O O O O O Ca Ca O O Ca", "tags": "1110001110011001101110100001111000000010001001111010111100111110101110002211112111212211122112112221222112211121111121111221221112121211221111121111111111111111", "positions_angstrom": [[6.711, 8.821, 10.214], [1.056, 0.143, 10.537], [1.346, 6.784, 11.068], [5.177, 0.056, 6.984], [10.236, 8.836, 7.37], [8.065, 0.122, 8.684], [3.28, 3.676, 12.233], [5.139, 8.466, 12.536], [8.002, 0.776, 11.788], [1.141, 4.42, 7.764], [4.697, 5.555, 5.804], [1.701, 3.705, 11.907], [8.658, 2.206, 11.997], [2.021, 5.082, 5.399], [1.091, 3.98, 6.198], [2.801, 7.317, 11.562], [6.753, 7.184, 10.235], [6.965, 6.523, 6.947], [10.428, 9.498, 10.515], [4.852, 5.127, 9.544], [1.209, 6.48, 9.479], [5.476, 10.496, 8.547], [8.024, 6.825, 9.295], [4.266, 1.364, 6.585], [8.49, 2.088, 6.955], [3.159, 6.142, 5.93], [2.283, 10.496, 5.614], [6.725, 10.269, 9.504], [1.116, 5.275, 11.72], [1.471, 2.705, 10.605], [5.285, 6.687, 9.724], [9.384, 10.019, 6.574], [2.674, 8.983, 6.128], [4.204, 9.258, 6.705], [2.622, 1.268, 6.598], [8.585, 3.684, 6.611], [8.774, 4.814, 7.791], [2.877, 6.382, 7.517], [2.118, 1.245, 9.91], [6.706, 0.15, 6.378], [2.934, 7.616, 5.246], [1.292, 8.655, 6.959], [5.388, 8.654, 15.788], [8.154, 0.487, 7.105], [1.854, 2.555, 6.019], [9.07, 10.054, 11.303], [3.251, 4.834, 9.503], [8.462, 3.672, 14.717], [5.425, 4.318, 10.827], [9.471, 7.399, 7.178], [4.753, 4.286, 12.362], [7.084, 4.106, 6.02], [10.343, 8.976, 16.445], [3.989, 8.97, 14.974], [6.725, 0.833, 10.725], [7.183, 6.546, 11.614], [10.009, 3.853, 5.764], [5.543, 4.683, 8.167], [3.287, 7.743, 14.12], [0.308, 8.059, 11.287], [9.031, 5.201, 14.955], [4.581, 5.84, 12.841], [4.013, 7.336, 12.665], [2.164, 1.002, 8.157], [9.452, 9.792, 15.332], [2.068, 5.464, 8.58], [1.1, 3.28, 13.388], [3.531, 1.0, 10.55], [5.795, 3.462, 13.213], [8.352, 6.4, 7.81], [6.032, 5.204, 6.694], [10.206, 9.215, 8.951], [10.328, 3.452, 21.915], [2.823, 10.313, 21.296], [10.781, 2.193, 19.639], [7.876, 2.109, 20.892], [8.869, 0.77, 15.83], [5.806, 5.014, 16.162], [4.265, 8.713, 21.745], [9.108, 0.181, 18.352], [11.252, 4.018, 17.567], [9.787, 8.801, 18.426], [10.907, 8.796, 23.56], [6.792, 3.797, 20.483], [2.853, 1.718, 23.221], [4.034, 1.676, 21.558], [10.07, 1.698, 17.632], [5.953, 5.832, 20.667], [7.111, 3.572, 16.497], [5.082, 3.495, 21.711], [9.64, 1.533, 21.71], [2.324, 10.401, 19.274], [1.09, 8.773, 19.354], [7.764, 4.869, 22.455], [6.938, 10.508, 20.605], [5.668, 6.864, 18.052], [10.719, 7.146, 21.674], [8.166, 7.859, 23.486], [6.89, 6.733, 22.534], [3.978, 10.596, 18.032], [10.834, 10.288, 21.42], [2.458, 3.668, 21.421], [2.934, 8.764, 23.375], [8.516, 4.751, 19.866], [2.925, 5.12, 15.899], [1.58, 7.039, 23.135], [2.677, 6.928, 21.436], [3.08, 1.832, 19.747], [7.006, 7.459, 19.561], [3.325, 5.191, 19.554], [2.846, 5.143, 23.444], [4.781, 1.968, 18.192], [3.36, 3.305, 17.724], [6.226, 9.288, 18.858], [1.44, 3.938, 15.458], [10.652, 5.393, 15.044], [9.673, 5.356, 21.676], [3.134, 6.962, 17.734], [1.834, 3.506, 19.355], [8.128, 8.891, 15.061], [1.946, 6.864, 19.418], [3.977, 5.289, 21.736], [1.465, 3.501, 23.115], [8.681, 3.212, 17.704], [9.336, 8.656, 22.081], [10.849, 1.536, 23.403], [4.533, 8.582, 17.828], [11.129, 5.195, 19.946], [5.955, 3.813, 18.511], [8.333, 10.449, 22.079], [4.287, 5.207, 17.498], [10.87, 5.327, 23.456], [1.298, 0.564, 17.755], [6.35, 8.504, 21.298], [8.372, 6.948, 21.118], [3.663, 8.543, 19.721], [4.895, 6.879, 22.796], [5.261, 0.137, 21.983], [8.515, 9.052, 20.059], [8.468, 7.21, 18.207], [9.644, 5.183, 18.265], [5.674, 1.561, 19.919], [10.952, 6.776, 17.974], [1.641, 10.386, 23.009], [6.62, 0.17, 15.24], [7.688, 8.276, 12.876], [0.671, 2.149, 15.795], [1.821, 0.267, 15.521], [7.645, 4.363, 12.35], [7.077, 7.082, 16.093], [2.966, 8.99, 16.257], [10.509, 10.159, 14.166], [8.263, 6.215, 14.021], [8.53, 5.399, 16.501], [6.0, 1.909, 16.57], [1.57, 7.187, 15.985], [4.8, 0.288, 12.141], [7.249, 0.169, 13.088], [4.016, 10.443, 14.338], [9.818, 1.863, 13.909]]}, "run_times": ["melt and quench of 2 cells with the learned potential PET-MAD, 64 runs (160 atoms): 2,224 to 5,007 s each on 4 vCPUs (AMD EPYC, Intel Xeon).", "r²SCAN relaxation, 128 runs (160 atoms): 94 to 841 s each on 16 vCPUs (AMD EPYC, Intel Xeon).", "HSE06 single point, 4 runs (160 atoms): 440 to 697 s each on 16 vCPUs (AMD EPYC, Intel Xeon)."]}